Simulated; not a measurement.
{"formula": "Sr2Fe(PO4)3", "space_group": "C2/c", "property": "effective masses", "method": {"name": "r²SCAN+U without spin–orbit coupling or phonons, as the bare bands' conductivity masses, averaged over each edge's carriers at 300 K", "program": "The DFT code and BoltzTraP2 26.3.1"}, "notes": ["A carrier's mass is the harmonic mean over directions.", "The distance to the next band is the least at one k-point, among the states within 0.1 eV of the edge.", "The moments are held in their order, which a real crystal may have lost at 300 K. Another order, even of nearly the same energy, can halve or double a heavy mass.", "Values are capped at 50 mₑ. A heavier mass is only rough, and the interpolation's noise can make it far too light.", "These masses can depend strongly on the U, and with the same U two codes differed by a quarter in one of our tests. Real carriers in such a crystal may hop as small polarons, which are left out.", "The remaining notes are on the crystal's structure and ground state.", "In our tests on oxides, the gap in r²SCAN with a U missed measured ones by 0.5 eV on average, and was about as often too wide as too narrow.", "r²SCAN+U can choose the wrong magnetic order, or give one to a crystal that really has none."], "caution": "Some of these results are doubtful; see the notes after them.", "values": {"electron_mass_mₑ": 25, "electron_masses_by_direction_mₑ": {"at 13° from the normal to the ab plane": 16, "along b": 22, "at 13° from a": "over 50"}, "electron_density_of_states_mass_mₑ": 20, "effective_density_of_conduction_states_at_300_K_per_cm3": 2.3e+21, "distance_to_the_next_conduction_band_of_its_spin_eV": 0.0, "hole_mass_mₑ": 5.9, "hole_masses_by_direction_mₑ": {"at 5° from c": 3.0, "along b": 11, "at 5° from the normal to the bc plane": 12}, "hole_density_of_states_mass_mₑ": 5.5, "effective_density_of_valence_states_at_300_K_per_cm3": 3.2e+20, "distance_to_the_next_valence_band_of_its_spin_eV": 0.0}, "structure": {"cell": {"a": 11.135, "b": 11.469, "c": 8.884, "beta": 125.44}, "sites": [["Sr", "8f", 0.2028, 0.0391, 0.2959], ["Fe", "4c", 0.25, 0.25, 0], ["P", "4e", 0, 0.5198, 0.25], ["P", "8f", 0.0578, 0.1944, 0.5459], ["O", "8f", 0.0664, 0.4439, 0.172], ["O", "8f", 0.0887, 0.0887, 0.4681], ["O", "8f", 0.1111, 0.198, 0.0545], ["O", "8f", 0.1136, 0.3095, 0.5191], ["O", "8f", 0.136, 0.4078, 0.8938], ["O", "8f", 0.1328, 0.173, 0.7546]], "relaxed_in": "r²SCAN+U (U = 2.5 eV on Fe)", "starting_structure": "a calculated one from the Materials Project"}, "ground_state": {"method": "r²SCAN+U", "program": "dft", "energy_above_hull_meV_per_atom": 133, "magnetic_order": "antiferromagnetic"}, "notes_on_the_results": {"notes": ["Electrons: 15.6 mₑ at 13° from the normal to the ab plane, 21.8 along b and 120 at 13° from a, with a harmonic mean of 25.2. Their density-of-states mass, with all bands and valleys, is 20.1 mₑ. Two bands of one spin meet at the edge, to within 5 meV.", "The gap of these bands, 0.96 eV, is well under HSE06's, 1.98, but HSE06 can overstate the gaps of such compounds, so either may be the nearer.", "The magnetic cell is twice as large as the crystal's primitive cell. That folds the bands, so the next band can be the same one, brought from another wavevector.", "A check of the slopes at some points suggests that the interpolation makes the electrons about 8% too heavy."], "on_the_method": {"known_error": "We have no test on magnets or on bands as narrow as its electrons' and holes', whose masses depend strongly on the functional and the U, and whose real carriers often hop as small polarons."}}, "run_times": {"this_property": ["r²SCAN+U single point with band energies, 7 runs (72 atoms, 40 k-points, spin-polarised): from 65 s (bands at 22 k-points) to 5.6 min (bands at 160 k-points) on 16 vCPUs (AMD EPYC), summing to 30 min.", "BoltzTraP2, band interpolation and Boltzmann transport (72 atoms, 44 bands, 296 irreducible k-points): 11 s on 4 vCPUs (AMD EPYC).", "Together these used 7.9 vCPU-hours."]}}